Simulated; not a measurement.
{"formula": "CuGaI4", "space_group": "I-4", "property": "band gap under pressure", "method": {"name": "r²SCAN+rVV10, from cells of slightly less and more volume with the shape and atoms relaxed, at 0 K", "program": "dft", "known_error": "In our tests of r²SCAN on nine mostly stiff crystals without moments, the gap's dE/d ln V was on average 1.0 eV from the measured one and its dE/dP 7 meV per GPa, though a soft crystal's error per GPa can be many times that."}, "notes": ["The slopes leave out spin–orbit coupling, which can change them.", "The remaining notes are on the crystal's structure and ground state.", "r²SCAN+rVV10 puts Cu's and Ag's filled d levels too high, so such a compound's gap is typically 1 to 2 eV too narrow, and can close.", "With spin–orbit coupling a gap in r²SCAN+rVV10 is usually too narrow, so it needn't be nearer the real one than the gap without."], "caution": "Some of these results are doubtful; see the notes after them.", "values": {"gap_slope_with_pressure_meV_per_GPa": -143, "gap_slope_with_log_volume_eV": 2.01, "least_direct_gap_slope_with_log_volume_eV": 0.83, "hydrostatic_bulk_modulus_GPa": 14.0}, "structure": {"cell": {"a": 6.07, "c": 11.472}, "sites": [["Cu", "2a", 0, 0, 0], ["Ga", "2c", 0, 0.5, 0.25], ["I", "8g", 0.2439, 0.2492, 0.3772]], "relaxed_in": "r²SCAN+rVV10", "starting_structure": "a measured one from the Crystallography Open Database"}, "ground_state": {"method": "r²SCAN+rVV10", "program": "dft", "energy_above_hull_meV_per_atom": 0, "band_gap_eV": 1.9, "band_gap_with_spin_orbit_eV": 1.73, "magnetic_order": "none"}, "notes_on_the_results": {"notes": ["With 2% less and more volume (steps of 0.02 in ln V), and the shape and atoms relaxed, the pressure changes by +0.30 and −0.26 GPa, which is a bulk modulus of 14.0 GPa. Each 1% of volume changes a by 0.49% and c by 0.02%.", "The r²SCAN+rVV10 gap changes by −43 meV when squeezed and by +38 meV when stretched, so dE/d ln V is 2.01 eV and dE/dP is −143.3 meV per GPa.", "The least direct gap changes by −20 meV when squeezed and by +14 meV when stretched, so its dE/d ln V is 0.83 eV and its dE/dP is −59.5 meV per GPa.", "A slope of under 1 eV in the volume is within the method's error, so even its sign is unsure."]}, "run_times": {"this_property": ["r²SCAN+rVV10 relaxation in a fixed cell, 7 runs (6 atoms, 200 k-points): from 8 s (1 step) to 14 s (3 steps) on 16 vCPUs (AMD EPYC), summing to 75 s.", "r²SCAN+rVV10 single point with band energies, 3 runs (6 atoms, 4×4×4 k-mesh, bands at 44 k-points): 18 to 24 s each on 4 vCPUs (AMD EPYC), summing to 61 s.", "Together these used 24 vCPU-minutes."]}}